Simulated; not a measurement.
{"formula": "AgGaS2", "space_group": "I-42d", "property": "point defect", "of": {"defect": "F on S's site"}, "method": {"name": "HSE06 supercell at one k-point, with the atoms held where r²SCAN left them after a search in PBEsol, and corrected for its size", "program": "VASP 6.6.1, with our DFT code for the band gap and the permittivities, and pydefect 0.10.1 for the correction", "known_error": "Twenty donors' levels were 0.13 eV from measured ones on average, but the eight deeper than 0.1 eV were 0.3 off and the worst 1.2."}, "notes": ["Charges from +1 to −1 were calculated, in a supercell of 48 atoms whose images lie 10.5 Å apart. There, at one mean-value k-point, away from Γ, VASP relaxed nine defect structures with PBEsol, and then, with r²SCAN, the best at each charge that the defect held. A relaxation stops, often at its first step in the second functional, once it is predicted to gain under 4 meV more in the first or 8 meV in the second, and that gain is counted. One that runs out of steps may have up to 50 meV left. The size correction (after Kumagai and Oba) uses a static permittivity of 9.0 to 9.1 by axis.", "Only the nearest neighbours are listed, so longer bonds may be left out.", "The remaining notes are on the crystal's structure and ground state.", "r²SCAN puts Cu's and Ag's filled d levels too high, so such a compound's gap is typically 0.6 to 1.1 eV too narrow, and can close."], "structure": {"cell": {"a": 5.756, "c": 10.391}, "sites": [["Ag", "4a", 0, 0, 0], ["Ga", "4b", 0, 0, 0.5], ["S", "8d", 0.2893, 0.25, 0.125]], "relaxed_in": "r²SCAN", "starting_structure": "a measured one from the Crystallography Open Database"}, "values": {"host_band_gap_eV": 2.25, "stable_charges": [1, -1], "transition_levels": [{"charges": "+1/-1", "above_valence_band_eV": 1.88, "below_conduction_band_eV": 0.37}]}, "ground_state": {"method": "r²SCAN", "program": "our DFT code", "energy_above_hull_meV_per_atom": 0, "magnetic_order": "none"}, "notes_on_the_results": {"notes": ["VASP then ran HSE06 on four of the defect's structures and on the perfect cell, with the atoms held. Those are the states that were stable in r²SCAN or might become so, and the hybrid hasn't tested any other charge. The valence-band top is the perfect cell's highest level, moved by r²SCAN's step from its k-point to the true top, and the gap of 2.2 eV is HSE06's by our DFT code.", "As the Fermi level rises through the gap, the defect's charge goes from +1 to −1. (+1/−1) lies 1.88 eV above the valence-band top and 0.37 eV below the conduction-band bottom. It takes more than one electron at once (negative U), and there the charge 0 lies 0.33 eV higher.", "Counting from the valence-band top, the study from r²SCAN's energies, in the same gap, has (+1/−1) at 1.71 eV.", "At a charge of +1, it has 2 Ga at 1.98 Å, where S had 2 Ga at 2.29 Å and 2 Ag at 2.56 Å (of which 2 Ag are now 3.66 to 3.72 Å away), and lies 0.7 Å off the site. At a charge of −1, it has 1 Ga at 1.83 Å and 2 Ag at 2.48 to 2.72 Å, where S had 2 Ga at 2.29 Å and 2 Ag at 2.56 Å (of which 1 Ga is now 2.65 Å away), and lies 1.0 Å off the site, and one Ga atom has moved 0.7 Å towards the defect's site."]}, "run_times": {"this_property": ["Our DFT code, r²SCAN single point (8 atoms, 75 k-points): 6 s on 4 vCPUs (AMD EPYC).", "Our DFT code, HSE06 single point with band energies (8 atoms, 75 k-points, bands at 1 k-point): 32 s on 16 vCPUs (AMD EPYC).", "Our DFT code, r²SCAN single point with band energies (8 atoms, 5×5×5 k-mesh, bands at 4 k-points): 8 s on 4 vCPUs (AMD EPYC).", "Our DFT code, r²SCAN DFPT Γ-point phonons, permittivity and Born charges with their ground state (8 atoms, 5×5×5 k-mesh, further k-points of its own for the field's response): 34 s on 16 vCPUs (AMD EPYC).", "pydefect, finite-size charge corrections, 13 runs: 2 to 3 s each on 4 vCPUs, summing to 33 s.", "Its runs, timed or not, include those on the perfect crystal, and the semilocal search for the defect's structures."]}}